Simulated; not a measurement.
{"formula": "Mn3Al4Cr2O12", "space_group": "C2/m", "property": "refractive index and optical absorption", "method": {"name": "r²SCAN+U by independent particles, moved to HSE06's gap, without excitons, local fields, phonons or spin–orbit coupling", "program": "dft", "known_error": "We have no test on magnets, and in our tests on 54 other crystals with direct gaps over 1.2 eV, it missed the refractive index measured below the gap by 3% on average."}, "notes": ["In a magnet one shift for all transitions is crude, and those within an ion's own shell, which colour many such crystals, are missing.", "The onsets share the error of HSE06's gap. In our tests on 44 magnetic insulators of 3d metals, HSE06 missed the measured gap, mostly an edge of absorption, by 0.7 eV on average, and was usually too wide.", "The remaining notes are on the crystal's structure and ground state.", "In our tests on oxides, the gap in r²SCAN with a U missed measured ones by 0.5 eV on average, and was about as often too wide as too narrow.", "r²SCAN+U can choose the wrong magnetic order, or give one to a crystal that really has none."], "caution": "The crystal's structure or ground state is in some doubt; see the notes after the results.", "structure": {"cell": {"a": 19.451, "b": 5.79, "c": 8.305, "beta": 114.32}, "sites": [["Mn", "4i", 0.0836, 0, 0.7129], ["Mn", "4i", 0.2474, 0, 0.6215], ["Mn", "4i", 0.4173, 0, 0.0465], ["Al", "4e", 0.25, 0.25, 0], ["Al", "4i", 0.1666, 0, 0.1642], ["Al", "8j", 0.0849, 0.2495, 0.3316], ["Cr", "2a", 0, 0, 0], ["Cr", "2d", 0, 0.5, 0.5], ["Cr", "4i", 0.3321, 0, 0.3337], ["O", "4i", 0.0135, 0, 0.2525], ["O", "4i", 0.1567, 0, 0.3859], ["O", "4i", 0.1776, 0, 0.9428], ["O", "4i", 0.3208, 0, 0.0826], ["O", "4i", 0.3444, 0, 0.5859], ["O", "4i", 0.4866, 0, 0.728], ["O", "8j", 0.0841, 0.272, 0.5607], ["O", "8j", 0.0864, 0.2208, 0.1029], ["O", "8j", 0.2464, 0.2219, 0.2263]], "relaxed_in": "r²SCAN+U (U = 1.7 eV on Mn and 1 eV on Cr)", "starting_structure": "a guess, made by putting other elements into another crystal's structure, and relaxing or resizing it with learned potentials"}, "values": {"refractive_index_at_long_wavelengths": 1.89, "electronic_permittivity": 3.57, "refractive_index_at_589_nm": 1.92, "refractive_index_at_589_nm_by_polarisation": {"along b": 1.9, "at 31° from c": 1.91, "at 55° from a": 1.95}, "birefringence_at_long_wavelengths": 0.044, "birefringence_at_589_nm": 0.048, "abbe_number": 38, "onset_of_direct_absorption_at_1_per_μm_eV": 4.64, "onset_above_band_gap_eV": 0.19, "onset_of_direct_absorption_at_10_per_μm_eV": 5.37, "direct_absorption_at_589_nm_per_μm": 0, "efficiency_of_an_ideal_solar_cell_0.5_μm_thick_by_direct_absorption_percent": 0.0}, "ground_state": {"method": "r²SCAN+U", "program": "dft", "energy_above_hull_meV_per_atom": 0, "magnetic_order": "antiferromagnetic"}, "notes_on_the_results": {"notes": ["Every transition is moved up by 1.14 eV, which makes the least direct gap 4.45 eV, as in HSE06. That is also its band gap. The calculated cell, of 84 atoms, is nearly 6 copies of a smaller one, whose bands it folds together, so the least direct gap here may be an indirect gap of that smaller cell.", "The transition across r²SCAN+U's least direct gap is weak: its Kane energy 2|p|²/m is 0.01 eV, as a mean over polarisations. That is summed over the 3 transitions within about 0.03 eV of the lowest. The first transition at that point whose mean Kane energy is 1 eV or more lies 1.94 eV higher.", "The polarisations' onsets lie close together: their spread, from where one reaches 1 per μm to where all do, is 0.06 eV.", "Up to 11 eV, the mean ε₂, smoothed by 0.1 eV, has peaks of 3.9 at 7.1 eV and 3.7 at 9.2 eV.", "The remaining notes are on the crystal's structure and ground state.", "In rougher runs, whose k-points may differ, another magnetic order lies only 2.2 meV per Mn or Cr atom above the one that is given, and has a gap in r²SCAN+U that is about 0.5 eV narrower."]}, "run_times": {"this_property": ["HSE06 single point with band energies (84 atoms, 6 k-points, bands at 2 k-points, spin-polarised): 86 s on 32 vCPUs (AMD EPYC).", "r²SCAN+U single point with independent-particle optics (84 atoms, 64 k-points, 619 bands, k·p interpolation between the k-points, spin-polarised): 8.7 min on 16 vCPUs (AMD EPYC).", "r²SCAN+U single point with independent-particle optics (84 atoms, 64 k-points, 1 k-point for the optics, 218 empty bands, spin-polarised): 14 min on 16 vCPUs (AMD EPYC).", "Together these used 6.8 vCPU-hours."]}}